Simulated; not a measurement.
{"formula": "Li3Cu2Ge2", "space_group": "R-3m", "property": "electric field gradients and quadrupole couplings", "method": {"name": "r²SCAN", "program": "dft", "known_error": "In our tests on 74 crystals, 83 quadrupole couplings of various elements lay typically 10% from the measured ones, and within 25% four times in five, though small ones can be far off."}, "notes": ["The gradients are for atoms at rest. Vzz is the tensor's principal value of largest size. A coupling is the size of eQVzz/h, for the isotope's tabulated quadrupole moment Q (Stone, IAEA, INDC(NDS)-0833, 2021). A site's number counts its element's sites in the structure's order."], "caution": "Some of these results are doubtful; see the notes after them.", "structure": {"cell": {"a": 4.171, "c": 18.777}, "sites": [["Li", "3a", 0, 0, 0], ["Li", "6c", 0, 0, 0.1404], ["Cu", "6c", 0, 0, 0.276], ["Ge", "6c", 0, 0, 0.415]], "relaxed_in": "r²SCAN", "starting_structure": "a calculated one from the Alexandria database"}, "values": {"sites": {"Li1": {"Vzz_1e21_V_per_m2": 0.08, "asymmetry": 0.0, "isotope": "7Li", "quadrupole_coupling_size_MHz": 0.073, "highest_NQR_line_MHz": 0.037}, "Li2": {"Vzz_1e21_V_per_m2": -0.02}, "Cu": {"Vzz_1e21_V_per_m2": 3.51, "asymmetry": 0.0, "Vzz_axis": "along c (along its bonds to Ge and Li)", "isotope": "63Cu", "quadrupole_coupling_size_MHz": 18.7, "highest_NQR_line_MHz": 9.33}, "Ge": {"Vzz_1e21_V_per_m2": 12.7, "asymmetry": 0.0, "isotope": "73Ge", "quadrupole_coupling_size_MHz": 60.0, "highest_NQR_line_MHz": 10.0}}}, "ground_state": {"method": "r²SCAN", "program": "dft", "energy_above_hull_meV_per_atom": 7, "magnetic_order": "none"}, "notes_on_the_results": {"notes": ["By Löwdin's projections, Cu's d orbitals hold 9.74 electrons, and dxy + dx²−y² − (dxz + dyz)/2 − dz² is −0.01, with z along the axis of Vzz. These counts move charge from anions to cations, so they compare only between sites with like neighbours, and to about 0.03 electron. A positive imbalance makes Vzz more positive, but uneven p orbitals, which aren't counted, often outweigh it.", "At Li1, Li2 and Ge, a coarser mesh of k-points may change the gradient by up to a quarter, or by 0.04 × 10²¹ V/m² where it is small.", "At Li2 the asymmetry comes out as 0.00, and 7Li's coupling and highest NQR line as 0.019 and 0.009 MHz. Only Vzz is given as a value, and it shows only that the gradient is near zero, since in a metal so small a one may be mostly the k-mesh's noise."]}, "run_times": {"this_property": ["r²SCAN single point with electric field gradients (7 atoms, 5,324 k-points): 6 s on 16 vCPUs (AMD EPYC).", "r²SCAN single point with electric field gradients (7 atoms, 2,048 k-points): 9 s on 4 vCPUs (AMD EPYC).", "r²SCAN single point (7 atoms, 1,323 k-points): 8 s on 4 vCPUs (AMD EPYC).", "Together these used 2.7 vCPU-minutes."]}}